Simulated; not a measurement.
{"formula": "NaCrTi2O6", "space_group": "C2/c", "property": "magnetic ordering temperature, exchange couplings and magnons", "method": {"name": "r²SCAN+U (U = 1 eV on Cr and 1.4 eV on Ti) fit to collinear orders' energies, with a classical Monte Carlo", "program": "The DFT code and UppASD 6.0.2", "known_error": "On oxides and fluorides with a U it was mostly too low, and came within a quarter of the measured ordering temperature for 7 of 9 in our first test but only 1 of 11 in a second, where it gave 0.1 to 2 times the measured one, and it was far too high for a ferromagnetic iodide."}, "notes": ["The couplings are from the energies of collinear orders, with the relaxed crystal held. 12 runs were made, in cells of up to 40 atoms. The k-meshes have 24 to 45 points.", "The magnons are from linear spin-wave theory without anisotropy.", "The Curie–Weiss temperature is much rougher than an ordering temperature, and can have the wrong sign where couplings compete.", "A coupling's neighbours are the number of such pairs that an atom of its first site has, on average.", "With the same couplings, quantum spins S would have mean-field and Curie–Weiss temperatures (S + 1)/S times as large as these classical ones.", "With a U the couplings and magnons may still be too strong. Classical spins order too low, which can hide that in the temperature.", "The remaining notes are on the crystal's structure and ground state.", "In our tests on oxides, the gap in r²SCAN with a U missed measured ones by 0.5 eV on average, and was about as often too wide as too narrow.", "r²SCAN+U can choose the wrong magnetic order, or give one to a crystal that really has none."], "structure": {"cell": {"a": 10.82, "b": 8.95, "c": 5.498, "beta": 112.21}, "sites": [["Na", "4e", 0, 0.2001, 0.25], ["Cr", "4e", 0, 0.5743, 0.25], ["Ti", "8f", 0.2253, 0.1048, 0.8364], ["O", "8f", 0.097, 0.4163, 0.1406], ["O", "8f", 0.1502, 0.0225, 0.5033], ["O", "8f", 0.1498, 0.2887, 0.7772]], "relaxed_in": "r²SCAN+U (U = 1 eV on Cr and 1.4 eV on Ti)", "starting_structure": "a calculated one from the Open Quantum Materials Database"}, "values": {"neel_temperature_K": 21, "mean_field_temperature_K": 32, "curie_weiss_temperature_K": 6.9, "model_keeps_the_order": true, "magnon_bandwidth_meV": 8.7, "fastest_magnon_speed_km_per_s": 1.6, "slowest_magnon_speed_km_per_s": 1.2, "mean_spins_with_what_they_induce_μB": {"Cr": 3.0}, "chief_couplings": [{"pair": "Cr–Cr", "distance_Å": 3.05, "neighbours": 2, "spins": "parallel", "J_meV": 2.45}, {"pair": "Cr–Cr", "distance_Å": 5.5, "neighbours": 2, "spins": "parallel", "J_meV": 0.06}, {"pair": "Cr–Cr", "distance_Å": 5.96, "neighbours": 2, "spins": "opposed", "J_meV": -1.09}, {"pair": "Cr–Cr", "distance_Å": 7.02, "neighbours": 4, "spins": "opposed", "J_meV": -0.26}]}, "ground_state": {"method": "r²SCAN+U", "program": "dft", "energy_above_hull_meV_per_atom": 43, "magnetic_order": "antiferromagnetic"}, "notes_on_the_results": {"notes": ["They are fitted to E = −Σ J e·e over pairs of unit vectors, so a positive J favours parallel spins. There are 4 couplings, out to 7.0 Å, which take in those of longer bonds. The fit misses the energies by 0.02 meV per spin, where those energies span 7.1 meV per spin.", "All of one atom's couplings add up to: Cr +8.22 meV. In such a sum each counts as positive where it favours this order. In the model, parallel spins lie 3.2 meV per spin above this order, with the structure held.", "In the model this order is stable against every small turn, so no spiral, canting or other order lies lower."]}, "run_times": {"this_property": ["r²SCAN+U single point, 10 runs (40 atoms, spin-polarised): from 11 s (3×3×3 k-mesh) to 31 s (24 k-points) on 16 vCPUs (Intel Xeon), summing to 3.6 min.", "r²SCAN+U single point, 2 runs (20 atoms, 45 k-points, spin-polarised): 28 to 42 s each on 4 vCPUs (Intel Xeon).", "UppASD, classical Heisenberg Monte Carlo temperature scan with the model's ground state and spin waves (4 spins and 20 couplings per cell, supercells of some thousands of spins): 16 s on 16 vCPUs (Intel Xeon).", "Together these used 67 vCPU-minutes."]}}